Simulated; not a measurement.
{"formula": "GdZnAsO", "space_group": "P4/nmm", "property": "surface energy and band edges", "of": {"face": "(1 0 1)", "termination": "As, with ZnO at 0.65 Å beneath it as cut"}, "method": {"name": "r²SCAN on a slab, with HSE06 for the band edges that are marked so", "program": "dft", "known_error": "Magnets with a gap are untested, and on ten faces of other crystals ionisation energies were on average 0.8 eV too low in r²SCAN and 0.4 eV off in HSE06, and up to 1.7 and 1.1 too low."}, "notes": ["The slab was started in the crystal's magnetic order, and no other was tried at the face.", "The band edges are the crystal's own, and leave out the face's states in the gap.", "The moments are sizes, for each element's outermost atoms, however deep those lie. Each is within a sphere whose radius is about 0.4 of its atom's shortest bond, so a change in that bond at the face changes the value by that alone.", "The cut breaks 10.3 Gd–As (3.30 Å), 5.2 Gd–O (2.28 Å) and 5.2 Zn–As (2.54 Å) bonds per nm², besides 5.2 Zn–Zn (2.80 Å) contacts, for the two new faces together.", "The slab's atoms weren't shaken in DFT, so any distortion that orders the orbitals at the face may have been missed. In our tests with a U on six faces whose ions have a choice of orbitals, shaking lowered two surface energies, by 12 and 23%.", "The slab is bare and stoichiometric. A learned potential (PET-OMat, with Tb for Gd) chose its cut and starting positions, from which r²SCAN relaxed it, with its middle held. A reconstruction may have been missed.", "The remaining notes are on the crystal's structure and ground state.", "The gap in r²SCAN is typically 20 to 30% too narrow, by our tests.", "r²SCAN can choose the wrong magnetic order, or give one to a crystal that really has none."], "structure": {"origin_choice": 2, "cell": {"a": 3.967, "c": 8.923}, "sites": [["Gd", "2c", 0.25, 0.25, 0.3738], ["Zn", "2a", 0.75, 0.25, 0], ["As", "2c", 0.25, 0.25, 0.822], ["O", "2b", 0.75, 0.25, 0.5]], "relaxed_in": "r²SCAN", "starting_structure": "a calculated one from the Materials Project", "slab": {"atoms": 40, "thickness_A": 18.1, "surface_cell": {"a": 3.97, "b": 9.77, "gamma": 90.0}}}, "values": {"surface_energy_J_per_m2": 0.95, "ionisation_energy_eV": 4.85, "electron_affinity_eV": 3.49, "ionisation_energy_hse06_eV": 5.04, "electron_affinity_hse06_eV": 3.26, "gap_at_face_eV": 1.09, "filled_surface_states_above_valence_top_eV": 0.27, "tensile_surface_stress_averaged_over_directions_N_per_m": 1.0, "outer_atoms_move_out_from_slab_middle_A": {"As": 0.1}, "moment_within_spheres_of_topmost_atoms_μB": {"Gd": 6.84}, "their_moment_within_spheres_in_the_crystal_μB": {"Gd": 6.85}}, "ground_state": {"method": "r²SCAN", "program": "dft", "energy_above_hull_meV_per_atom": 0, "magnetic_order": "antiferromagnetic"}, "notes_on_the_results": {"notes": ["Another cut of this face gives 0.92 J/m²."]}, "run_times": {"this_property": ["The learned potential PET-OMat, first guess at the structure, which DFT may not use (8 atoms): 10 s on 4 vCPUs (AMD EPYC).", "The learned potential PET-OMat, screening and relaxations of candidate slabs, 3 runs (at most 96 atoms): from 36 s (1 face) to 4.0 min (12 faces) on 16 vCPUs (AMD EPYC), summing to 5.6 min.", "r²SCAN relaxation in a fixed cell, 9 runs (spin-polarised, cell with vacuum): from 32 s (32 atoms, 9 k-points, 6 steps) to 2.4 min (48 atoms, 49 k-points, 3 steps) on 16 vCPUs, summing to 11 min.", "r²SCAN single point, 13 runs (spin-polarised): from 23 s (8 atoms, 1,568 k-points) to 4.1 min (48 atoms, 100 k-points, cell with vacuum) on 16 vCPUs (AMD EPYC), summing to 13 min.", "r²SCAN single point, 7 runs (spin-polarised): from 15 s (8 atoms, 108 k-points) to 95 s (24 atoms, 36 k-points, cell with vacuum) on 4 vCPUs (AMD EPYC), summing to 5.3 min.", "r²SCAN single point with band energies, 4 runs (spin-polarised, cell with vacuum): from 2.1 min (40 atoms, 18 k-points, bands at 21 k-points) to 4.8 min (48 atoms, 100 k-points, bands at 28 k-points) on 16 vCPUs (AMD EPYC), summing to 13 min.", "r²SCAN single point with band energies (8 atoms, 64 k-points, bands at 1 k-point, spin-polarised): 12 s on 4 vCPUs (AMD EPYC).", "HSE06 single point with band energies (8 atoms, 64 k-points, bands at 1 k-point, spin-polarised): 40 s on 16 vCPUs (AMD EPYC).", "PBEsol+U single point (8 atoms, 16 k-points, spin-polarised): 7 s on 4 vCPUs (AMD EPYC).", "HSE06 single point (8 atoms, 64 k-points, spin-polarised): 49 s on 16 vCPUs (AMD EPYC).", "HSE06 single point, 4 runs (spin-polarised, cell with vacuum): from 2.3 min (24 atoms, 8 k-points) to 7.6 min (32 atoms, 16 k-points) on 16 vCPUs (AMD EPYC), summing to 17 min.", "Together these used 17 vCPU-hours.", "These runs were for 5 cuts of its faces together."]}}